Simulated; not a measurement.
{"formula": "K4CuPu3O12", "space_group": "Im-3m", "property": "band gap", "method": {"name": "HSE06, without phonons or spin–orbit coupling", "program": "dft", "known_error": "We have no test on such magnets, and in our tests on four magnetic dioxides of actinides HSE06 missed the measured gap by 0.3 eV on average."}, "notes": ["Whether the gap is direct is left open, since the calculated cell is nearly 4 copies of a smaller one, whose bands it folds together.", "HSE06 with spin–orbit coupling isn't set up here for magnets.", "Spin–orbit coupling, which is left out, splits a partly filled f shell, and may change this gap markedly.", "The remaining notes are on the crystal's structure and ground state.", "A partly filled 5f shell has several states in r²SCAN, and a calculation can end in one that is up to 0.1 eV per atom above the lowest, with another gap and another ranking of the magnetic orders.", "r²SCAN puts the filled 5f levels of plutonium too high and the empty ones too low, which can close a gap, and then makes its magnetic order unreliable.", "Without a U, r²SCAN can turn an insulating oxide or halide with moments into a metal.", "r²SCAN can give a metal moments that are too large, or that the real one lacks, and can choose the wrong order."], "caution": "The crystal's structure or ground state is in some doubt; see the notes after the results.", "values": {"band_gap_eV": 0.86, "gap_type": null, "least_direct_gap_eV": null, "band_gap_with_spin_orbit_eV": null}, "structure": {"cell": {"a": 8.404}, "sites": [["K", "8c", 0.25, 0.25, 0.25], ["Cu", "2a", 0, 0, 0], ["Pu", "6b", 0, 0.5, 0.5], ["O", "12d", 0.25, 0, 0.5], ["O", "12e", 0.2724, 0, 0]], "relaxed_in": "r²SCAN", "starting_structure": "a calculated one from the Alexandria database"}, "ground_state": {"method": "r²SCAN", "program": "dft", "energy_above_hull_meV_per_atom": 73, "band_gap_eV": 0.0, "band_gap_with_spin_orbit_eV": 0.0, "magnetic_order": "ferrimagnetic", "kind_of_order_is_decided_in_this_method": false}, "notes_on_the_results": {"notes": ["The structure was relaxed as a metal's, since r²SCAN leaves it no gap.", "The remaining notes are on the crystal's structure and ground state.", "The ground state's moments on plutonium are the spins alone, without the orbital moments that spin–orbit coupling brings. The real moments on plutonium, and their order, may be quite different, or they may vanish.", "The magnetic order is undecided, since the lowest states are too close to rank with confidence.", "In its magnetic order, a distortion strains the crystal by up to 0.9% and shifts atoms by up to 0.08 Å, which is averaged out in the structure that is given."]}, "run_times": {"this_property": ["HSE06 single point (20 atoms, 4×4×4 k-mesh, spin-polarised): 8.0 min on 16 vCPUs (Intel Xeon).", "HSE06 single point (20 atoms, 4×4×4 k-mesh, spin-polarised): 2.5 min on 32 vCPUs (Intel Xeon).", "PBEsol+U single point, 2 runs (20 atoms, 2×2×2 k-mesh, spin-polarised): 21 to 32 s each on 4 vCPUs (Intel Xeon).", "PBEsol+U search for the lowest filling of the orbitals (20 atoms, 2×2×2 k-mesh, spin-polarised, light settings): 2.5 min on 4 vCPUs (Intel Xeon).", "Together these used 3.7 vCPU-hours."]}}